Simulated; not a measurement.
{"formula": "CoAs3", "space_group": "Im-3", "property": "point defect", "of": {"defect": "Sn on As's site"}, "method": {"name": "HSE06 supercell at one k-point, with the atoms held where r²SCAN left them after a search in PBEsol, and corrected for its size", "program": "VASP 6.6.1, with our DFT code for the band gap and the permittivities, and pydefect 0.10.1 for the correction"}, "notes": ["Charges from +1 to −1 were calculated, in a supercell of 64 atoms whose images lie 11.6 Å apart. There, at one mean-value k-point, away from Γ, VASP relaxed eight defect structures with PBEsol, and then, with r²SCAN, the best at each charge that the defect held. A relaxation stops, often at its first step in the second functional, once it is predicted to gain under 4 meV more in the first or 8 meV in the second, and that gain is counted. One that runs out of steps may have up to 50 meV left. The size correction (after Kumagai and Oba) uses a static permittivity of 24, from our DFT code's perturbation theory with r²SCAN. That functional gives this crystal a direct gap of only 0.18 eV, so the permittivity is a rough one, from a coarse k-mesh that avoids the points of high symmetry.", "This method can miss carriers that trap themselves on low-spin Co in its oxides, so it may miss one on Co here, and a shallow level may in truth be deep.", "A shallow level's depth isn't the hybrid's own, since the model takes its mass and permittivity from the study in r²SCAN. HSE06 may make the gap of a non-magnetic compound of Co far too wide, as it does pyrite's by over 1 eV, so levels may lie nearer one edge or both than is given."], "caution": "Some of these results are doubtful; see the notes after them.", "values": {"host_band_gap_eV": 0.61, "stable_charges": [0, -1], "transition_levels": [{"charges": "0/-1", "above_valence_band_eV": 0.0, "below_conduction_band_eV": 0.61, "kind": "shallow acceptor"}]}, "structure": {"cell": {"a": 8.2}, "sites": [["Co", "8c", 0.25, 0.25, 0.25], ["As", "24g", 0, 0.1507, 0.3417]], "relaxed_in": "r²SCAN", "starting_structure": "a measured one from the Crystallography Open Database"}, "ground_state": {"method": "r²SCAN", "program": "our DFT code", "energy_above_hull_meV_per_atom": 0, "magnetic_order": "none"}, "notes_on_the_results": {"notes": ["VASP then ran HSE06 on two of the defect's structures and on the perfect cell, with the atoms held. Those are the states that were stable in r²SCAN or might become so, and the hybrid hasn't tested any other charge. The valence-band top is the perfect cell's highest level, moved by r²SCAN's step from its k-point to the true top, and the gap of 0.6 eV is HSE06's by our DFT code.", "As the Fermi level rises through the gap, the defect's charge goes from 0 to −1. (0/−1) is shallow: no deeper state of its hole was found, and a hydrogen-like model with a calculated band mass of 0.1 free-electron masses binds it by under 0.01 eV. No positive state was found to be stable in the gap.", "Counting from the valence-band top, the study from r²SCAN's energies, in the same gap, has (0/−1) shallow, under 0.01 eV from the valence-band top by a hydrogen-like model.", "At a charge of −1, it has 2 Co at 2.44 Å and 2 As at 2.57 to 2.70 Å, where As had 2 Co at 2.33 Å and 2 As at 2.47 to 2.60 Å.", "With so narrow a gap in r²SCAN the bands are far from parabolic, so the band mass is rough, and so is a shallow level's depth. Only the nearest neighbours are listed, so longer bonds may be left out.", "The remaining notes are on the crystal's structure and ground state.", "In r²SCAN, a gap as narrow as this crystal's is often half the real one, or less."], "on_the_method": {"known_error": "Only two deep acceptors' levels were checked, which were 0.06 and 0.13 eV deeper than measured."}}, "run_times": {"this_property": ["Our DFT code, r²SCAN single point (16 atoms, 32 k-points): 14 s on 4 vCPUs (Intel Xeon Platinum 8175M).", "Our DFT code, HSE06 single point with band energies, 2 runs (16 atoms, 4×4×4 k-mesh): 55 s (bands at 2 k-points) and 2.3 min (bands at 1 k-point) on 16 vCPUs.", "Our DFT code, r²SCAN single point with band energies (16 atoms, 4×4×4 k-mesh, bands at 4 k-points): 8 s on 4 vCPUs (Intel Xeon 6975P-C).", "Our DFT code, r²SCAN DFPT permittivity and Born charges with their ground state (16 atoms, 3×3×3 k-mesh): 26 min on 4 vCPUs (Intel Xeon 6975P-C).", "Our DFT code, r²SCAN DFPT Γ-point phonons with their ground state (16 atoms, 3×3×3 k-mesh): 93 min on 4 vCPUs (Intel Xeon Platinum 8124M).", "pydefect, finite-size charge corrections, 9 runs: 2 s each on 4 vCPUs, summing to 18 s.", "Its runs, timed or not, include those on the perfect crystal, and the semilocal search for the defect's structures."]}}